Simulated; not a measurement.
{"formula": "ZnSnP2", "space_group": "I-42d", "property": "the electronic and static permittivities, Born charges and optical vibrations at Γ", "method": {"name": "the dielectric response, starting from the crystal as relaxed in revPBE", "program": "our DFT code", "run_in": "revPBE", "as_run": ["Our DFT code calculated the response to a field and the vibrations at Γ by perturbation theory in revPBE, for the relaxed crystal."], "by_quantity": ["birefringence: revPBE, of the electrons alone, at long wavelengths; in size", "refractive index: revPBE, of the electrons alone, at long wavelengths"], "in_general": "Perturbation theory gives the electronic permittivity and, except in most magnets, the Born charges. Where it can't take the ground state's functional, another stands in. Harmonic vibrations give the ions' part. Against measurements, r²SCAN's electronic permittivity was typically 5% off (HSE06's 2%), at worst 31% high or 66% low, and the top frequency 3%. Across 120 crystals, r²SCAN's static permittivity was typically 4% off below 20, and 21% above. Our DFT code gives the electrons' response and force constants. A repeat uses VASP. Our own scripts take slopes where runs give only forces or Berry phases, impose symmetry and sum rules, find the modes, and apply Gonze and Lee's formulas.", "caveats": ["In our tests r²SCAN's ε∞ was 7% above measurement in GaAs, but 29% in Cu₂O, whose band edge has d states."]}, "notes": ["Our DFT code calculated the response to a field and the vibrations at Γ by perturbation theory in revPBE, for the relaxed crystal."], "caution": "Some of these results are doubtful; see the notes after them.", "values": {"electronic_permittivity": 12.4, "static_permittivity": 15.0, "refractive_index": 3.522, "birefringence": 0.012, "lowest_optical_vibration_at_Γ_in_cm⁻¹": 82, "highest_vibration_at_Γ_without_the_longitudinal_shift_in_cm⁻¹": 331, "highest_vibration_at_Γ_with_the_longitudinal_shift_in_cm⁻¹": 335}, "structure": {"cell": {"a": 5.744, "c": 11.509}, "sites": [["Zn", "4a", 0, 0, 0], ["Sn", "4b", 0, 0, 0.5], ["P", "8d", 0.2293, 0.25, 0.125]], "relaxed_in": "revPBE", "starting_structure": "a calculated one from the Materials Project"}, "notes_on_the_results": {"notes": ["Electronic permittivity ε∞, with the ions held: 12.37 in the plane of a and b and 12.46 along c, with a mean of 12.40. Well below the gap and above the vibrations, the mean gives a refractive index of 3.522, and the birefringence is 0.012, with the higher index for a field along c. In revPBE, whose gaps are usually too narrow, the least direct gap is only 0.67 eV, so the index and the figures that follow from it may be too large. In our tests r²SCAN's ε∞ was 7% above measurement in GaAs, but 29% in Cu₂O, whose band edge has d states.", "Born charges in e, as means over directions: Zn +1.86, Sn +2.58, P −2.22.", "Static permittivity, with the ions free and the cell held: 14.9 in the plane of a and b and 15.2 along c, with a mean of 15.0. Of the 2.60 that the ions add to the mean, 0.85 comes from the vibration at 295 cm⁻¹ (kinetic energy 74% P and 18% Zn), 0.75 from that at 289 cm⁻¹ (80% P and 18% Zn) and 0.68 from that at 303 cm⁻¹ (80% P and 16% Sn). The polar vibrations' mean frequency, weighted by what each adds and taken over inverse squares, is 297 cm⁻¹. That leaves out those under 289 cm⁻¹, which together add only 0.10.", "Optical vibrations at Γ, without the longitudinal shift, in cm⁻¹: 82* (×2), 95*, 98, 109* (×2), 163* (×2), 190, 281, 284, 289* (×2), 295*, 303* (×2), 313, 313* (×2), 328, 331*. Those marked * are infrared-active. The lowest one's kinetic energy is 46% Sn, 39% Zn and 15% P, and the highest one's 89% P. With the field that a long polar wave brings, the highest frequency in any direction is 335 cm⁻¹, and that vibration's kinetic energy is 85% P and 14% Sn."], "on_the_method": {"caveats": ["In revPBE, whose gaps are usually too narrow, the least direct gap is only 0.67 eV, so the index and the figures that follow from it may be too large."]}}, "run_times": {"this_calculation": ["Our DFT code, revPBE DFPT Γ-point phonons, permittivity and Born charges with their ground state (8 atoms, 200 k-points, 5,280-point non-uniform k-mesh for the field's response in a reduced basis): 6.6 min on 32 vCPUs (AMD EPYC)."]}}